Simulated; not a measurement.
{"property": "core-level binding energies and their shifts (XPS)", "surface": "Si(100)-(2×1), with one OH and one H on each dimer, and every OH on the same side of the row", "species": "Hacac (acetylacetone (enol)), after a reaction on the surface. 1 of its O is bonded to 1 Si of the surface; 1 of its C is bonded to 1 Si of the surface. It has gone into one of the slab's bonds. Within the slab 1 Si–Si bond opened.", "structure_from": "r²SCAN+rVV10 in our DFT code relaxed it, after a search with a learned potential. That search was for the whole adsorbate and met this product on the way, so other products may lie lower, and the barrier to it wasn't calculated. In that functional it lies at -1.23 eV from the clean slab and the free adsorbate.", "series": ["Core levels of the products of the adsorption of the β-diketones on Si(100)-(2×1), with one OH and one H on each dimer, and every OH on the same side of the row, changing the end groups", "Core levels of the products of the adsorption of Hacac on the hydroxylated (100) faces of Si and Ge, changing the share of Ge", "Core levels of the products of the adsorption of Hacac on Si(100), changing how the surface is ended"], "slab": "The slab was cut from the bulk crystal, with 7 atomic layers and an H-capped back. The lowest 2 layers and their H are held. The best arrangements from annealing with the learned potential PET-MAD-S were at most 0.01 eV lower in DFT. Here its cell has 56 Si, 32 H, 6 O and 5 C in all, on 1.18 nm², which makes 0.85 of the added species per nm². The clean face is metastable, as a rearranged form of a slab of 84 atoms lies about 0.8 eV lower in r²SCAN+rVV10.", "definition": "A binding energy is the energy that takes one electron out of that atom's core shell, with the other electrons relaxed and the nuclei held, as in the main line of an X-ray photoelectron spectrum (XPS). It counts from the clean face's vacuum level, with the substrate's own lines held where they are on the clean face, as spectra are aligned in practice. A measured spectrum counts from the sample's Fermi level, and so lies several eV lower, so it's the distances between the lines here, the substrate's included, that compare with one. A shift is this line less the other, so that a positive one is a higher binding energy. Its initial-state part is the change in the depth of the shell's Kohn–Sham level without a hole, and its final-state part is the rest, which is negative where the hole is better screened. Satellites, multiplets and vibrations are left out.", "method": "Plane-wave PAW DFT in VASP 6.6.1, in r²SCAN, HSE06 and PBEsol, all on that one structure, with a cutoff of 450 eV, real-space projectors, Gaussian smearing of 0.05 eV, a shifted 2×2 mesh, and the Coulomb kernel cut off across the vacuum. The PAW files are Si_GW, H, O and C. Each energy is the difference of two self-consistent total energies, with and without the hole (ΔSCF). The hole is spherical and has no spin, and the rest of the core is frozen. The runs have no spin. The electron leaves the slab. Our own classical correction turns the thin slab, with a hole in every cell, into a thick solid with one hole. It treats the hole as a charge in a layered dielectric (after Komsa and Pasquarello, Phys. Rev. Lett. 110, 095505, 2013), whose permittivity is the slab's own answer to a field in r²SCAN. With a hole the bands' fillings are held, with few or no empty bands, so VASP's warnings of too few bands and of their order are expected. The energy is minimised until a step gains under 3 meV, or for at most 16 steps (twice, if those still gain over 30), in PBEsol from the ground state's orbitals, and then in each other functional from the last one's. That aims at the state which grows out of the ground state, though where the hole pulls an empty level down, electrons can drift into it. HSE06 took one point of that mesh, plus r²SCAN's change from there to the whole mesh. Charges are Bader's, from critic2, and count the hole's own. They're only a rough guide to a shift, since a hole makes its atom's basin swell, and the border between two atoms of one element moves easily. So a species' gain of Bader electrons overstates what the hole draws from the slab, most of all where its atom is bonded to the surface. A bond here is a distance within about 0.4 Å of the sum of two covalent radii.", "scale": "The calculation gives only differences, so each functional is made to match one measured line of each element, which no shift depends on: O 1s at 539.9 eV in H2O gas (as given by Ozaki et al., 2016); C 1s at 290.84 eV in CH4 gas (as given by Wang and Chong, 2025); Si 2p3/2 at 107.1 eV in SiH4 gas (our estimate from the 107.3 eV that Ozaki et al., 2016 give for Si 2p, which we take for the doublet's centre).", "known_errors": "Our lab check was on bare and ended faces of Si, Ge, diamond and SiC, small organic molecules on Si and Ge, and bare III–V faces. r²SCAN missed 31 measured shifts between two lines of one element in one sample by 0.12 eV on average, or 25% of their mean size (HSE06 by 0.12 eV and PBEsol by 0.14 eV), and by 0.6 at most, and had the right sign in 24 of the 25 of 0.2 eV or more. It missed 6 distances between lines of unlike elements by 0.17 eV on average, or 0.06% (HSE06 by 0.16 eV and PBEsol by 0.24 eV), and by 0.3 at most. In a change of those from one species or surface to another it missed by 0.23 eV, or 25% of the changes' mean size. That met our own marks. On the molecules by which we chose the PAW files, r²SCAN's shifts differed on average from those of all-electron PySCF, whose whole core relaxes, by 0.03 eV for O (2%; 8 molecules; 0.05 eV in the final-state part alone), 0.05 eV for C (1%; 10 molecules; 0.03 eV in the final-state part alone) and 0.18 eV for Si (7%; 6 molecules; 0.11 eV in the final-state part alone). In tests on a few insulators and semiconductors, a line moved by 0.03 eV on average and 0.16 at most with the holes twice as far apart, at the same coverage (21 holes, in PBEsol); by 0.03 eV on average and 0.10 at most with a thicker slab (9 holes, in PBEsol); by 0.01 eV on average and 0.08 at most with a finer k-mesh (15 holes, in PBEsol); by 0.03 eV on average and 0.13 at most with a cutoff of 600 eV and exact projectors (9 holes, in r²SCAN). No shift of a surface species from a free molecule was checked against measurements, and such a one also has the error of the face's vacuum level. The lines are for this coverage, and include the field of the species in the other cells. In three PBEsol tests outside metals, a quarter of the coverage moved a line by 0.14 to 0.37 eV, or 14 to 27% of the species' change to the vacuum level. A line also depends on its structure: bonds 0.02 Å shorter moved one molecule's Hf 4f by 0.22 eV.", "substrate": {"about": "Its own lines are of a hole on one atom near the clean slab's middle, which is only 6 Å under its outermost atoms, moved by their initial-state shifts to the mean of that element's atoms there.", "binding_energy_eV": {"Si 2p3/2": {"r²SCAN": 103.57, "HSE06": 103.68, "PBEsol": 103.71}}, "standard_deviation_of_those_atoms'_levels_in_r²SCAN_eV": {"Si": 0.15}, "electronic_permittivity_in_the_slab's_middle_in_r²SCAN": 11.2, "change_of_the_vacuum_level_from_the_clean_face's_in_r²SCAN_eV": -0.11}, "lines": [{"line": "O 1s", "atom": "O1", "which_is": "O in C5H8O2, bonded to C, and to Si of the surface", "atoms_like_it_with_itself": 1, "bond_lengths_ang": {"C": [1.44], "surface Si": [1.65]}, "hydrogen_bonds": ["accepted from O, 1.76 Å from the H"], "height_over_the_clean_face's_outermost_heavy_atom_ang": -0.2, "binding_energy_eV": {"r²SCAN": 536.35, "HSE06": 536.31, "PBEsol": 536.43}, "shifts": [{"from": "free Hacac's O bonded to C", "eV": {"HSE06": -0.87, "PBEsol": -0.9}, "initial-state_part_in_r²SCAN_eV": 0.94, "final-state_part_in_r²SCAN_eV": -1.8}], "in_r²SCAN": {"bader_charge_without_and_with_the_hole_e": [-1.41, -0.83], "species'_gain_of_bader_electrons_with_the_hole": 0.29, "correction_for_the_hole's_images_already_included_eV": 2.68}}, {"line": "C 1s", "atom": "C2", "which_is": "C in C5H8O2, bonded to O and 2 C, and to Si of the surface", "atoms_like_it_with_itself": 1, "bond_lengths_ang": {"O": [1.44], "C": [1.5, 1.53], "surface Si": [1.95]}, "height_over_the_clean_face's_outermost_heavy_atom_ang": 0.1, "binding_energy_eV": {"r²SCAN": 290.6, "HSE06": 290.7, "PBEsol": 290.65}, "shifts": [{"from": "free Hacac's C bonded to O and 2 C (the one at 292.87 eV in r²SCAN, 1.25, 1.43 and 1.50 Å from its heavy neighbours)", "eV": {"r²SCAN": -2.27, "HSE06": -2.38, "PBEsol": -2.19}, "initial-state_part_in_r²SCAN_eV": -0.1, "final-state_part_in_r²SCAN_eV": -2.17}], "in_r²SCAN": {"bader_charge_without_and_with_the_hole_e": [-0.05, -0.78], "species'_gain_of_bader_electrons_with_the_hole": 0.35, "correction_for_the_hole's_images_already_included_eV": 2.75}}, {"line": "O 1s", "atom": "O3", "which_is": "O in C5H8O2, bonded to H and C", "atoms_like_it_with_itself": 1, "bond_lengths_ang": {"H": [0.98], "C": [1.37]}, "hydrogen_bonds": ["accepted from O, 1.81 Å from the H", "donated to O, 1.76 Å from the H"], "height_over_the_clean_face's_outermost_heavy_atom_ang": 1.6, "binding_energy_eV": {"r²SCAN": 537.62, "HSE06": 537.59, "PBEsol": 537.62}, "shifts": [{"from": "free Hacac's O bonded to H and C", "eV": {"r²SCAN": -1.07, "HSE06": -1.07, "PBEsol": -1.1}, "initial-state_part_in_r²SCAN_eV": 0.26, "final-state_part_in_r²SCAN_eV": -1.33}], "in_r²SCAN": {"bader_charge_without_and_with_the_hole_e": [-1.25, -0.75], "species'_gain_of_bader_electrons_with_the_hole": 0.2, "correction_for_the_hole's_images_already_included_eV": 2.97}}, {"line": "C 1s", "atom": "C4", "which_is": "C in C5H8O2, bonded to 2 C and O", "atoms_like_it_with_itself": 1, "bond_lengths_ang": {"C": [1.34, 1.49], "O": [1.37]}, "height_over_the_clean_face's_outermost_heavy_atom_ang": 1.6, "binding_energy_eV": {"r²SCAN": 290.64, "HSE06": 290.72, "PBEsol": 290.66}, "shifts": [{"from": "free Hacac's C bonded to O and 2 C (the one at 292.87 eV in r²SCAN, 1.31, 1.38 and 1.49 Å from its heavy neighbours)", "eV": {"r²SCAN": -2.23, "HSE06": -2.29, "PBEsol": -2.21}, "initial-state_part_in_r²SCAN_eV": -0.56, "final-state_part_in_r²SCAN_eV": -1.67}], "in_r²SCAN": {"bader_charge_without_and_with_the_hole_e": [0.27, -0.63], "species'_gain_of_bader_electrons_with_the_hole": 0.23, "correction_for_the_hole's_images_already_included_eV": 2.97}}, {"line": "C 1s", "atom": "C5", "which_is": "C in C5H8O2, bonded to H and 2 C", "atoms_like_it_with_itself": 1, "bond_lengths_ang": {"H": [1.08], "C": [1.34, 1.5]}, "height_over_the_clean_face's_outermost_heavy_atom_ang": 0.9, "binding_energy_eV": {"r²SCAN": 288.6, "HSE06": 288.66, "PBEsol": 288.68}, "shifts": [{"from": "free Hacac's C bonded to H and 2 C", "eV": {"r²SCAN": -1.54, "HSE06": -1.5, "PBEsol": -1.56}, "initial-state_part_in_r²SCAN_eV": 0.16, "final-state_part_in_r²SCAN_eV": -1.7}], "in_r²SCAN": {"bader_charge_without_and_with_the_hole_e": [0.15, -1.24], "species'_gain_of_bader_electrons_with_the_hole": 0.21, "correction_for_the_hole's_images_already_included_eV": 2.97}}, {"line": "C 1s", "atom": "C6", "which_is": "C in C5H8O2, bonded to 3 H and C", "atoms_like_it_with_itself": 2, "bond_lengths_ang": {"H": [1.09, 1.09, 1.09], "C": [1.53]}, "height_over_the_clean_face's_outermost_heavy_atom_ang": 1.0, "binding_energy_eV": {"r²SCAN": 289.02, "HSE06": 289.04, "PBEsol": 289.01}, "shifts": [{"from": "free Hacac's C bonded to 3 H and C (the one at 290.88 eV in r²SCAN, 1.50 Å from its heavy neighbour)", "eV": {"r²SCAN": -1.86, "HSE06": -1.9, "PBEsol": -1.88}, "initial-state_part_in_r²SCAN_eV": -0.05, "final-state_part_in_r²SCAN_eV": -1.81}], "in_r²SCAN": {"bader_charge_without_and_with_the_hole_e": [0.02, -1.09], "species'_gain_of_bader_electrons_with_the_hole": 0.21, "range_of_the_like_atoms'_initial-state_shifts_from_this_one_eV": [0.0, 0.16], "correction_for_the_hole's_images_already_included_eV": 2.9}}, {"line": "Si 2p3/2", "atom": "Si7", "which_is": "surface Si bonded to O and 2 Si, and to O of the species", "atoms_like_it_with_itself": 1, "bond_lengths_ang": {"O": [1.65], "Si": [2.35, 2.36], "species O": [1.65]}, "height_over_the_clean_face's_outermost_heavy_atom_ang": -1.4, "binding_energy_eV": {"r²SCAN": 105.38, "HSE06": 105.47, "PBEsol": 105.33}, "shifts": [{"from": "the substrate's own line", "eV": {"r²SCAN": 1.81, "HSE06": 1.79, "PBEsol": 1.62}, "initial-state_part_in_r²SCAN_eV": 1.05, "final-state_part_in_r²SCAN_eV": 0.76}], "in_r²SCAN": {"bader_charge_without_and_with_the_hole_e": [1.62], "correction_for_the_hole's_images_already_included_eV": 2.48}}, {"line": "Si 2p3/2", "atom": "Si8", "which_is": "surface Si bonded to H and 2 Si, and to C of the species", "atoms_like_it_with_itself": 1, "bond_lengths_ang": {"H": [1.5], "Si": [2.36, 2.36], "species C": [1.95]}, "height_over_the_clean_face's_outermost_heavy_atom_ang": -1.4, "binding_energy_eV": {"r²SCAN": 104.02, "HSE06": 104.13, "PBEsol": 104.08}, "shifts": [{"from": "the substrate's own line", "eV": {"r²SCAN": 0.45, "HSE06": 0.44, "PBEsol": 0.37}, "initial-state_part_in_r²SCAN_eV": 0.03, "final-state_part_in_r²SCAN_eV": 0.42}], "in_r²SCAN": {"bader_charge_without_and_with_the_hole_e": [1.26, -0.07], "correction_for_the_hole's_images_already_included_eV": 2.52}}], "agreement_of_the_functionals": {"shifts_whose_sign_they_agree_on": 8, "shifts_whose_sign_they_disagree_on": 0, "their_mean_span": "0.09 eV, or 6% of the shifts' mean size"}, "clean_face's_top_atoms'_binding_energies_in_r²SCAN_eV": ["O bonded to H and Si, 0.0 Å deep: 536.60", "Si bonded to O and 3 Si, 1.5 Å deep: 104.55", "Si bonded to H and 3 Si, 1.5 Å deep: 103.77", "Si bonded to 4 Si, 2.8 Å deep: 103.48"], "structure": {"about": "In Å, with z along the outward normal. The atoms with lines are numbered, and the rest of the species and the slab's nearest atoms follow.", "cell_ang": [[10.872, 0.0, 0.0], [0.0, 10.872, 0.0], [0.0, 0.0, 24.0]], "atoms": ["O1 0.00 0.00 0.00", "C2 1.04 -0.95 0.32", "O3 -1.63 -1.07 1.75", "C4 -0.72 -2.10 1.76", "C5 0.45 -2.07 1.12", "C6 2.07 -0.19 1.16", "Si7 -0.72 0.82 -1.24", "Si8 1.93 -1.79 -1.20", "C -1.22 -3.24 2.57", "H 1.59 0.15 2.09", "H 2.43 0.69 0.63", "H 2.92 -0.82 1.41", "H 1.09 -2.94 1.25", "H -2.16 -3.62 2.16", "H -0.49 -4.06 2.58", "H -1.42 -2.92 3.60", "H -1.24 -0.36 1.20", "H 2.88 -2.73 -0.53", "O -1.80 1.78 -0.43", "H -3.07 -1.69 0.83", "H -1.45 2.55 0.04", "H 4.66 1.07 0.02", "Si -2.11 -0.56 -2.54", "Si 0.69 2.19 -2.55", "Si 0.54 -3.14 -2.54", "Si 3.29 -0.41 -2.55", "H -0.94 -4.55 0.02", "Si 4.23 1.41 -1.36", "O -3.66 -2.12 0.18", "O 1.99 3.53 0.20", "Si 2.49 3.12 -1.34", "H 2.57 4.15 0.66"]}, "run_times": ["the ground state of a slab in VASP, in PBEsol and then r²SCAN, with its answer to a field (99 atoms): 375 s on 16 vCPUs (AMD EPYC).", "the ground state of a slab in VASP, in PBEsol and then r²SCAN and then HSE06 (99 atoms): 697 s on 16 vCPUs (AMD EPYC).", "a core hole of a slab in VASP, in PBEsol and then r²SCAN, 8 runs (99 atoms): 265 to 415 s each on 16 vCPUs (AMD EPYC).", "a core hole of a slab in VASP, in PBEsol and then r²SCAN and then HSE06, 8 runs (99 atoms): 307 to 652 s each on 16 vCPUs (AMD EPYC, Intel Xeon)."]}